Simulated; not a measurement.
{"material": "amorphous SiO₂/largely crystalline HfO₂ with an oxide layer of 75% Mo and 25% Pb", "family": "dipole layers between amorphous silica and largely crystalline hafnia", "design": {"dopant": "Mo", "codopant": "Pb", "share": 25}, "added_cations_1e14_per_cm2": {"Mo": 5.44, "Pb": 1.81}, "method": "Learned potentials made this structure. NEP89 quenched the two films, and PET-MAD relaxed them, and then, with every mass set to 25 u, melted the middle of the stack at 5000 K, held it at 3200 K for 4.5 ps, cooled it to 1400 K in 9 ps and then to 100 K, and relaxed it. r²SCAN at 500 eV (PAW, Γ point, dipole correction) then relaxed it for up to 12 steps, towards 0.12 eV/Å. Atoms tagged 0 stayed where the potentials put them, and those tagged 2 moved as one body. The undoped stacks' and crystalline oxides' values were calculated beforehand in the DFT code, with the same PAW files. A threshold shift is the vacuum step of a blank, which is the same stack with a layer of HfO₂, less this stack's.", "check_against_measurements": "This method missed its check: for six elements, differences between mean shifts were 0.32 V off, where 0.25 was allowed and predicting no change gives 0.44. That supports a large change's direction, and not its size. The other quantities are unchecked. No measured shift was compared for Mo. No measured shift was compared for Pb.", "limits": "There is no silicon channel, gate metal or fixed charge, and the layer was put at the interface by hand. The potentials have no explicit long-range electrostatics. PET-MAD's energies favour large dipoles more than r²SCAN's do, so it probably exaggerates differences between layers. The slab's free faces can set its gap. The melt's height is fixed by an assumed volume for each oxide, which the added thickness mostly repeats.", "note": "This is one small glass. Its step scatters from glass to glass by 0.6 to 1.2 V, depending on the layer, so only the mean of many is a prediction. A state's shares are as the DFT code divides it among the atoms, and another division would give other shares.", "zero_of_the_shifts": "The blank only adds HfO₂ to HfO₂, which should shift nothing, yet its vacuum step lies 0.26 ± 0.05 V from that of the stack with no layer, for an unknown cause. So the zero of these shifts is unsure by about that much, and those from the blank were mostly more negative than the measured ones.", "threshold_shift_of_all_cells_V": {"mean": -0.467, "standard_error": 0.072, "cells": 124, "mean_from_the_stack_with_no_layer": -0.209}, "r2SCAN": {"vacuum_step_hafnia_less_silica_eV": -0.789, "slab_gap_eV": 2.434, "highest_filled_state_shares": {"O": 0.95, "Si": 0.0, "Hf": 0.04, "Mo": 0.0, "Pb": 0.01}, "lowest_empty_state_shares": {"O": 0.33, "Si": 0.02, "Hf": 0.0, "Mo": 0.64, "Pb": 0.01}, "threshold_shift_V": -1.069, "largest_force_left_eV_per_angstrom": 0.41, "dopants": {"Mo": {"effective_coordination_number": 4.16, "oxygen_bond_angstrom": 1.8, "share_of_its_oxygens_on_Si": 0.28, "share_of_its_oxygens_on_Hf": 0.28}, "Pb": {"effective_coordination_number": 4.23, "oxygen_bond_angstrom": 2.421, "share_of_its_oxygens_on_Si": 0.2, "share_of_its_oxygens_on_Hf": 0.2}}, "Si_O_Si_bridges": 43, "oxygens_on_one_Si": 9, "O_O_bonds": 0}, "structure_from_the_learned_potentials": {"cell_angstrom": [10.5, 10.5, 31.0], "elements": "O O Si O Si O O O O O Si Si O O O O O O O Si O O Si O O O O O Si O O O O Si O Si O Si O O Si O O O Si O O O Si O Si Si Si Si Si O O O O O O O O O Si Si Si Si O Si O Si Hf O O O Hf Hf O O O O O O Hf Hf O O O O O O O O O O O O O O O Hf Hf O O Hf Hf O O Hf Hf O O O Hf O O Hf Hf Hf O Hf O O O O O Hf O O Hf Hf O Hf O O O O Hf Hf O O Hf Hf O Mo Pb O O O Mo Pb Mo O O O O O O O O O O O Mo O O O Mo O O Mo", "tags": "0001001101111000001110110011010100000101011001001011111111001111100000001122122121212221211112212222221121111222212211221121211222112111121211121111111111111111111111111111", "positions_angstrom": [[3.497, 2.172, 6.491], [4.709, 10.22, 8.818], [0.591, 2.062, 8.853], [7.347, 2.482, 9.654], [2.102, 1.363, 6.501], [1.678, 7.81, 5.393], [0.765, 2.059, 10.442], [3.863, 4.115, 12.992], [9.574, 1.588, 8.509], [8.712, 0.322, 10.613], [6.743, 3.955, 9.983], [9.246, 5.173, 11.58], [5.352, 3.806, 10.812], [1.025, 2.388, 5.836], [9.637, 4.157, 6.584], [4.038, 8.484, 6.045], [7.383, 0.137, 8.46], [5.687, 0.768, 6.651], [4.721, 8.386, 10.906], [3.956, 4.44, 11.381], [9.893, 6.271, 10.603], [10.448, 8.305, 9.126], [4.279, 1.036, 9.637], [7.878, 4.626, 10.905], [1.365, 6.654, 7.774], [8.922, 6.267, 8.205], [8.109, 8.168, 10.055], [2.321, 7.793, 10.04], [2.509, 8.99, 6.151], [9.188, 8.887, 12.353], [2.26, 10.498, 5.626], [2.498, 3.961, 10.822], [4.19, 7.248, 8.422], [8.236, 1.189, 9.328], [9.948, 6.637, 5.858], [6.011, 10.142, 7.792], [7.526, 5.428, 6.164], [3.871, 7.328, 10.047], [5.747, 3.474, 6.566], [4.156, 1.591, 13.641], [4.978, 2.168, 7.105], [8.755, 5.912, 12.941], [10.407, 4.078, 11.828], [4.911, 2.234, 8.749], [9.001, 5.64, 6.713], [6.163, 7.246, 12.85], [5.216, 6.1, 6.526], [1.629, 1.094, 8.05], [1.234, 3.184, 11.507], [0.963, 3.523, 8.213], [5.584, 8.651, 12.242], [9.296, 7.229, 9.458], [4.379, 0.169, 14.349], [3.128, 2.832, 13.71], [9.676, 9.352, 13.822], [4.062, 5.961, 10.864], [4.823, 9.472, 13.39], [1.972, 7.933, 16.104], [6.573, 4.87, 8.619], [2.074, 9.091, 7.704], [6.754, 9.637, 11.746], [3.539, 1.149, 10.947], [3.788, 9.181, 17.563], [2.706, 2.962, 15.308], [8.226, 9.377, 11.16], [6.244, 4.941, 7.012], [4.938, 7.596, 7.054], [1.471, 7.997, 8.699], [6.199, 8.6, 7.326], [1.042, 6.544, 6.175], [1.518, 5.007, 5.891], [0.704, 3.779, 6.611], [0.861, 1.033, 19.934], [2.802, 5.3, 20.046], [6.288, 6.548, 23.792], [9.788, 4.025, 23.602], [6.301, 3.774, 21.451], [8.038, 5.433, 24.084], [8.033, 9.312, 25.538], [8.077, 2.63, 21.753], [6.288, 4.024, 23.6], [8.064, 5.136, 21.882], [2.787, 6.547, 23.793], [9.696, 2.321, 19.84], [4.537, 5.434, 24.084], [1.036, 0.185, 24.07], [8.041, 6.873, 25.604], [2.433, 7.842, 13.316], [9.787, 1.304, 23.784], [5.494, 0.429, 15.519], [9.653, 10.341, 19.908], [1.264, 2.656, 21.178], [8.046, 10.418, 21.936], [4.535, 9.313, 25.541], [4.537, 6.872, 25.607], [0.991, 5.131, 21.949], [6.284, 9.276, 23.588], [4.536, 4.059, 25.553], [9.788, 6.55, 23.782], [4.535, 1.617, 25.598], [9.788, 9.279, 23.586], [6.288, 8.022, 25.174], [4.609, 6.45, 20.224], [1.173, 9.782, 18.282], [2.787, 9.274, 23.587], [8.023, 6.417, 20.226], [9.826, 3.734, 21.383], [1.252, 6.777, 18.203], [0.343, 1.223, 15.972], [1.036, 5.433, 24.083], [9.788, 8.021, 25.169], [1.038, 4.059, 25.555], [1.037, 1.616, 25.6], [4.567, 5.178, 21.967], [2.787, 8.022, 25.175], [2.786, 1.3, 23.782], [10.397, 8.115, 14.689], [4.728, 1.084, 20.187], [9.787, 2.766, 25.182], [6.287, 2.766, 25.18], [4.587, 10.427, 21.942], [0.95, 6.444, 20.188], [8.036, 4.059, 25.556], [8.097, 6.813, 15.366], [2.785, 4.023, 23.599], [6.382, 2.377, 19.933], [9.711, 7.612, 19.907], [4.535, 0.184, 24.068], [1.032, 6.872, 25.604], [6.287, 1.3, 23.786], [8.027, 1.19, 20.294], [2.772, 3.967, 21.532], [8.037, 1.617, 25.602], [2.784, 9.19, 21.468], [0.963, 10.447, 21.831], [6.037, 3.089, 16.489], [1.094, 7.922, 21.606], [1.036, 9.312, 25.54], [9.764, 8.996, 21.446], [8.037, 0.187, 24.069], [4.349, 2.695, 21.346], [2.845, 7.922, 19.736], [6.31, 8.974, 21.49], [2.787, 2.766, 25.178], [8.046, 7.86, 21.763], [2.294, 8.483, 17.951], [10.117, 6.177, 16.674], [9.824, 5.121, 19.932], [2.961, 10.177, 14.99], [6.345, 7.628, 19.956], [6.254, 6.937, 17.136], [8.756, 9.661, 16.875], [7.201, 6.149, 14.001], [7.741, 6.248, 17.98], [0.285, 3.913, 16.548], [6.338, 10.349, 20.008], [2.838, 0.26, 20.1], [6.59, 8.65, 17.066], [7.531, 1.011, 17.695], [1.671, 2.098, 18.223], [0.657, 10.09, 13.593], [8.573, 10.063, 14.711], [4.8, 6.569, 18.108], [1.724, 2.591, 12.93], [1.745, 8.82, 14.485], [6.789, 4.525, 14.11], [5.692, 6.446, 15.519], [6.246, 5.146, 20.04], [1.305, 2.509, 16.52], [4.47, 7.92, 21.649], [4.59, 1.38, 18.115], [5.946, 1.485, 16.974]]}, "structure_after_r2SCAN": {"cell_angstrom": [10.5, 10.5, 31.0], "elements": "O O Si O Si O O O O O Si Si O O O O O O O Si O O Si O O O O O Si O O O O Si O Si O Si O O Si O O O Si O O O Si O Si Si Si Si Si O O O O O O O O O Si Si Si Si O Si O Si Hf O O O Hf Hf O O O O O O Hf Hf O O O O O O O O O O O O O O O Hf Hf O O Hf Hf O O Hf Hf O O O Hf O O Hf Hf Hf O Hf O O O O O Hf O O Hf Hf O Hf O O O O Hf Hf O O Hf Hf O Mo Pb O O O Mo Pb Mo O O O O O O O O O O O Mo O O O Mo O O Mo", "tags": "0001001101111000001110110011010100000101011001001011111111001111100000001122122121212221211112212222221121111222212211221121211222112111121211121111111111111111111111111111", "positions_angstrom": [[3.497, 2.172, 6.491], [4.709, 10.22, 8.818], [0.591, 2.062, 8.853], [7.349, 2.478, 9.666], [2.102, 1.363, 6.501], [1.678, 7.81, 5.393], [0.794, 2.05, 10.436], [3.862, 4.177, 12.946], [9.574, 1.588, 8.509], [8.786, 0.329, 10.582], [6.775, 3.966, 9.986], [9.283, 5.167, 11.613], [5.374, 3.829, 10.792], [1.025, 2.388, 5.836], [9.637, 4.157, 6.584], [4.038, 8.484, 6.045], [7.383, 0.137, 8.46], [5.687, 0.768, 6.651], [4.734, 8.41, 10.884], [3.976, 4.467, 11.341], [9.898, 6.276, 10.623], [10.448, 8.305, 9.126], [4.299, 1.034, 9.648], [7.922, 4.627, 10.898], [1.365, 6.654, 7.774], [8.922, 6.267, 8.205], [8.128, 8.165, 10.056], [2.325, 7.804, 10.038], [2.509, 8.99, 6.151], [9.177, 8.928, 12.362], [2.26, 10.498, 5.626], [2.532, 3.954, 10.775], [4.19, 7.248, 8.422], [8.236, 1.189, 9.328], [9.948, 6.637, 5.858], [6.011, 10.142, 7.792], [7.526, 5.428, 6.164], [3.875, 7.35, 10.04], [5.747, 3.474, 6.566], [4.333, 1.679, 13.566], [4.978, 2.168, 7.105], [8.808, 5.847, 13.009], [10.46, 4.076, 11.825], [4.911, 2.234, 8.749], [9.001, 5.64, 6.713], [6.379, 7.321, 12.681], [5.216, 6.1, 6.526], [1.629, 1.094, 8.05], [1.28, 3.178, 11.488], [0.963, 3.523, 8.213], [5.673, 8.701, 12.158], [9.308, 7.218, 9.464], [4.55, 0.244, 14.264], [3.227, 2.851, 13.648], [9.773, 9.46, 13.768], [4.079, 5.989, 10.852], [4.967, 9.505, 13.346], [2.141, 8.078, 15.938], [6.573, 4.87, 8.619], [2.074, 9.091, 7.704], [6.77, 9.738, 11.604], [3.585, 1.126, 10.971], [4.164, 9.143, 17.26], [2.832, 2.999, 15.244], [8.264, 9.401, 11.128], [6.244, 4.941, 7.012], [4.938, 7.596, 7.054], [1.471, 7.997, 8.699], [6.199, 8.6, 7.326], [1.042, 6.544, 6.175], [1.518, 5.007, 5.891], [0.704, 3.779, 6.611], [1.295, 1.2, 19.868], [3.25, 5.46, 19.914], [6.728, 6.708, 23.67], [10.228, 4.185, 23.48], [6.742, 3.943, 21.334], [8.478, 5.592, 23.962], [8.474, 9.472, 25.415], [8.509, 2.795, 21.653], [6.728, 4.183, 23.478], [8.509, 5.298, 21.765], [3.228, 6.707, 23.671], [10.123, 2.486, 19.748], [4.977, 5.593, 23.962], [1.476, 0.345, 23.947], [8.481, 7.033, 25.482], [2.558, 7.959, 13.17], [10.227, 1.464, 23.662], [5.686, 0.473, 15.416], [10.089, 10.51, 19.792], [1.701, 2.829, 21.077], [8.482, 10.579, 21.819], [4.975, 9.472, 25.419], [4.978, 7.032, 25.485], [1.437, 5.308, 21.824], [6.725, 9.436, 23.466], [4.976, 4.219, 25.431], [10.228, 6.71, 23.66], [4.976, 1.777, 25.476], [10.228, 9.439, 23.464], [6.728, 8.182, 25.052], [5.063, 6.588, 20.073], [1.618, 9.912, 18.164], [3.228, 9.433, 23.465], [8.466, 6.595, 20.107], [10.254, 3.908, 21.271], [1.667, 6.865, 18.067], [0.551, 1.191, 16.055], [1.477, 5.593, 23.96], [10.228, 8.18, 25.047], [1.478, 4.219, 25.432], [1.477, 1.776, 25.478], [5.012, 5.35, 21.827], [3.228, 8.182, 25.052], [3.227, 1.46, 23.66], [10.511, 8.235, 14.621], [5.161, 1.252, 20.07], [10.228, 2.926, 25.06], [6.727, 2.925, 25.058], [5.028, 10.587, 21.811], [1.388, 6.592, 20.08], [8.476, 4.218, 25.434], [8.125, 6.162, 15.525], [3.226, 4.183, 23.476], [6.818, 2.535, 19.835], [10.174, 7.78, 19.81], [4.976, 0.344, 23.946], [1.473, 7.032, 25.482], [6.727, 1.46, 23.664], [8.458, 1.363, 20.209], [3.211, 4.136, 21.409], [8.477, 1.777, 25.48], [3.234, 9.334, 21.335], [1.398, 10.615, 21.718], [6.41, 3.157, 16.203], [1.557, 8.092, 21.482], [1.476, 9.471, 25.418], [10.206, 9.159, 21.332], [8.477, 0.346, 23.946], [4.776, 2.862, 21.213], [3.276, 8.075, 19.564], [6.737, 9.136, 21.364], [3.227, 2.926, 25.056], [8.484, 8.032, 21.635], [2.653, 8.562, 17.782], [10.384, 6.271, 16.556], [10.268, 5.277, 19.816], [3.086, 10.304, 14.843], [6.768, 7.788, 19.845], [6.8, 7.005, 16.9], [9.254, 9.868, 16.842], [7.137, 6.102, 13.921], [8.292, 6.487, 17.912], [0.362, 3.918, 16.496], [6.768, 10.513, 19.879], [3.273, 0.415, 19.974], [7.061, 8.708, 16.924], [7.884, 1.13, 17.484], [2.024, 2.285, 18.134], [0.739, 10.176, 13.448], [8.751, 10.211, 14.717], [5.427, 6.536, 17.913], [1.818, 2.574, 12.891], [1.881, 8.945, 14.336], [6.472, 4.595, 13.649], [5.899, 6.815, 15.224], [6.708, 5.299, 19.915], [1.465, 2.582, 16.475], [4.889, 8.071, 21.499], [5.018, 1.569, 18.0], [6.298, 1.584, 16.772]]}, "run_times": ["melt and quench of 2 cells with the learned potential PET-MAD, 64 runs (172 atoms): 2,298 to 9,386 s each on 4 vCPUs (AMD EPYC, Intel Xeon).", "r²SCAN relaxation, 128 runs (172 atoms): 112 to 1,208 s each on 16 vCPUs (AMD EPYC, Intel Xeon).", "HSE06 single point, 4 runs (172 atoms): 526 to 946 s each on 16 vCPUs (AMD EPYC, Intel Xeon)."]}